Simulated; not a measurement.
{"title": "Selective deposition: a molecule's loss from a full layer of SiMe₃(NHSiMe₃) [hexamethyldisilazane] on bare W(110), by H₂O [water]", "notation": "A star marks what is bound to the surface. Where an atom or a bond is called the face's, it may be the layer's.", "scope": "Only a few sorts of loss were searched, and “the by-product” is whatever leaves the layer. The co-reactant has to react within the layer. Any that splits elsewhere on the metal and diffuses in is left out. No other isomer of what leaves was searched.", "series": [{"series": "Selective deposition: a molecule's loss from a layer of SiMe₃(NHSiMe₃) [hexamethyldisilazane] on each surface, by H₂O [water]", "what_changes": "the surface"}, {"series": "Selective deposition: a molecule's loss from a layer of each inhibitor on bare W(110), by H₂O [water]", "what_changes": "the inhibitor"}, {"series": "Selective deposition: a molecule's loss from a layer of SiMe₃(NHSiMe₃) [hexamethyldisilazane] on bare W(110), by each co-reactant", "what_changes": "the co-reactant"}], "method": {"slab": "The slab was cut from the bulk crystal, with 4 atomic layers. The lowest 2 are held at the bulk's places. Its pattern was then repeated in a wider cell. It carries a layer of Si₂C₆H₁₈N from SiMe₃(NHSiMe₃), held by C–W and N–W bonds (SiMe₃(NHSiMe₃) → Si₂C₆H₁₈N* + ½ H₂), with 3 in the cell, or 2.0 per nm². Learned potentials proposed that packing, and it's full by our own criterion. For each sort of loss up to three molecules were tried, from the half that the potential finds better held (or the nearest pairs, for a disulfide), and the easiest is given. A weaker one may go sooner, and the last ones later. For this record DFT relaxed all but the 42 held atoms of the slab's 165 (W₈₄Si₆C₁₈H₅₄N₃), in a periodic cell of 12.94 by 12.94 Å at 118° (1.48 nm²) that is 27.5 Å high.", "dft": "Plane-wave PAW DFT, with a cutoff of 540 eV (around which the plane waves fade out), a 2×2 mesh of k-points shifted from Γ by 0.5 and 0.5 of a step, Gaussian smearing of 0.2 eV and a dipole correction. Each gas is one molecule in a box, at the same cutoff. Structures were converged on r²SCAN+rVV10's own forces, to 0.03 eV/Å unless a doubt says otherwise, by our optimiser, in which a learned potential only chooses the next point. Each energy is then a single point with a search for lower electronic states, magnetic ones included. The values in optB88-vdW, rev-vdW-DF2 and RPBE are such single points on r²SCAN+rVV10's structures, and not those methods' own minima or saddles. RPBE has no dispersion term, so can put a state that dispersion binds, as it does a large adsorbed molecule, far too high.", "search_for_poses": "The bound state is the lowest unreacted one that the searches for reactions met, so only places near the reacting sites were tried.", "search_for_reactions": "The sorts of reaction were chosen by rule, from the molecule's groups and the face's sites. Each was searched with the potential PET-MAD (PET-MAD-S 1.6, learned from r²SCAN without spin), with D3(BJ) added, from many docked starts at a few sites of each kind, by climbing from half-made bonds and by driving them. DFT followed the likeliest paths of the likeliest sorts, going by their tops and by how firmly their products are held. A product is its own path's, and a lower one may lie at another site. A saddle has a negative curvature in DFT, and was followed down on both sides. No barrier was searched for between the gas, the bound state and a path's own start. A lower path, or another reaction altogether, may exist.", "warnings": "The optimiser's points go through the program's interface for dynamics, which can warn of a trajectory's energy whenever the search jumps to an unrelated structure. A real change of electronic state at a given structure shows against its single point, and is then listed as a doubt.", "states": "All of these are r²SCAN+rVV10's, unless a key names another method. An atom's number is its place in the cell, and a bonded neighbour is any atom within about 1.3 times the sum of the covalent radii, which at a saddle can be a mere contact. Energies count from the surface before the step, with any arriving gas far away. An imaginary wavenumber is from DFT's curvature along a direction that the optimiser's model gave, so its size is a lower limit. Where a molecule has no bound empty level, its LUMO is a state of its box. A d band's centre is taken from 10 eV below the Fermi level to 5 eV above. The dipole is the whole cell's, and is positive where its positive end is on top. Lists of vibrations hold the other atoms still, and so can give a smaller imaginary one. Positions are those of the molecule and the atoms that hold it, with the vacuum along +z."}, "known_errors": ["This method's transition states missed our check against measurements: r²SCAN+rVV10 put 18 of 19, mostly of small molecules on silicon and metals, lower against the gas than experiments do, and was off by 0.38 eV on average (76% of their mean size, or 3.7 decades in a rate at 250 °C), and rev-vdW-DF2 by 0.30 eV (59%). A second check judged r²SCAN+rVV10's mean errors by pass marks that we fixed beforehand. Its measurements are mostly of small molecules, and its desorptions mostly of weakly bound ones, near 200 K. The 55 free-energy barriers to desorption from metals were 22% off, mostly too high, which passes, but is no better than guessing one value for all (rev-vdW-DF2 was 30% off, mostly too low, and misses). Without Au and Ag r²SCAN+rVV10's error is 32%, which would miss. The 31 on bare oxides and graphite were 18% off, which passes (rev-vdW-DF2 was 29% off, and misses). The 20 prefactors of desorption were 1.5 decades off, mostly too high, which only just passes, but is no better than guessing one value for all. The 16 free-energy barriers to a first reaction on metals were 26% off, mostly too low, which misses (rev-vdW-DF2 was 26% off, mostly too low, and misses). The 14 free-energy barriers to a layer's decomposition on metals were 51% off, mostly too high, which misses, and is no better than guessing one value for all (rev-vdW-DF2 was 50% off, and misses). The worst was four times too high, in a perfect layer that left its fragments no free site, and 3 more layers gave no value. The 10 chances that a precursor reacts at a collision were 4.2 decades off, too high in 8, which misses, and is no better than guessing one value for all (rev-vdW-DF2 was 4.0 decades off, too high in 8, and misses). About half of those references are our estimates from the dose that saturates a face, whereas the calculation is for its best site. The 12 chances that H₂ or CH₄ reacts at a collision with a metal were 1.6 decades off, too high in 12, which passes (rev-vdW-DF2 was 1.0 decades off, too high in 10, and passes). The 43 full layers' densities were 27% off, which misses. On metals the outcome was right for 42 of 43 molecules that react on heating, and 18 of 27 that leave whole, which misses. Another 5 of its slowest cases hadn't ended. No rate was checked for a precursor of Mo, Ru or Hf, on a native oxide, or for any precursor on a layer.", "Outside the rates, energies are electronic ones, extrapolated to no smearing, with no zero-point, thermal or entropy terms and no spin–orbit coupling. They hold for this slab and coverage, and the slab's size wasn't varied for this case.", "The layer is one small, perfect patch, and its neighbours' rearranging adds noise to every energy. A molecule beside a gap, a step or an earlier loss may go much sooner. One that has made further bonds to the face or to its neighbours, which this layer leaves out, may go much later.", "These are calculated steps on ideal slabs, and no forecast of whether or where a film grows, even where the methods agree. A rule that we built on such steps called 22 of 50 published cases of selective deposition rightly (44%), where always saying “no selectivity” gets 25."], "doubts": ["Some of these results are doubtful; see the notes after them."], "binding": {"value": {"quantity": "adsorption energy, which is negative where it binds. With its sign turned it's the barrier to desorption, if none lies in the way of adsorption", "eV": {"r²SCAN+rVV10": -0.69, "optB88-vdW": -0.64, "rev-vdW-DF2": -0.57, "RPBE": -0.29}, "agreement": "The slab's 3 methods with dispersion agree on the sign, and span 0.12 eV, or 17% of r²SCAN+rVV10's value. RPBE, without dispersion, has the same sign as r²SCAN+rVV10."}, "held_by": "1 bond between its O and the face's W and 1 hydrogen bond between its H and the face's N", "shortest_distances_Å": {"its O to the face's W": 2.24, "its H to the face's N": 1.77}, "its_most_stretched_bond": "O–H, by 5%", "states": {"the surface alone": {"bonded_neighbours_Å": {"W84": "10 W at 2.64 to 3.17", "N129": "H138 1.03, Si112 1.78, Si126 1.79, W64 2.59"}, "bader_charges_e": {"W84": -0.03, "N129": -1.96}, "work_function_eV": 2.97, "d_band_centres_from_the_fermi_level_eV": {"W84": -0.25}, "dipole_e_Å": 1.7}, "the free molecule": {"bonded_neighbours_Å": {"O166": "H167 0.96, H168 0.96", "H167": "O166 0.96"}, "bader_charges_e": {"O166": -1.13, "H167": 0.57}, "homo_lumo_gap_eV": {"r²SCAN+rVV10": 7.22}}, "the bound molecule": {"bonded_neighbours_Å": {"W84": "O166 2.24, 10 W at 2.68 to 3.22", "N129": "H138 1.03, Si112 1.76, Si126 1.76", "O166": "H168 0.97, H167 1.01, W84 2.24", "H167": "O166 1.01"}, "bader_charges_e": {"W84": 0.24, "N129": -1.98, "O166": -1.24, "H167": 0.62, "sum over the atoms from the gas": -0.04}, "work_function_eV": 3.01, "dipole_e_Å": 1.67}}, "vibrations": {"method": "r²SCAN+rVV10, harmonic, with imaginary wavenumbers written as negative", "moving_atoms": "H3NO", "zero_point_energy_less_the_reactants_eV": 0.1, "wavenumbers_per_cm": [3636, 3202, 2897, 1617, 1161, 985, 793, 675, 650, 513, 482, 368, 313, 218, 191]}, "positions_Å": "W84 -3.45 12.61 12.71; Si112 -4.04 15.43 17.24; Si126 -1.20 14.46 16.13; N129 -2.85 15.04 15.99; H138 -2.92 15.71 15.21; O166 -3.73 12.64 14.93; H167 -3.48 13.55 15.28; H168 -4.70 12.59 14.97"}, "reactions": [{"sort": "the group's replacement by the co-reactant", "equation": "C₆H₁₈NSi₂* + H₂O → SiMe₃(NHSiMe₃) + OH*", "reacting_bonds": {"where_the_path's_search_began": "at a W atom bonded to one C and ten W, for the first molecule that was tried", "bonds_to_form": ["H167–C98"], "bonds_to_break": ["O166–H167"], "pairs_that_the_search_drew_together": ["O166–W66"], "bonds_free_to_break_or_stay": ["C98–W66", "C98–W67", "C98–W83", "N102–W78"]}, "outcome": "One saddle was found on the path. The product has a lower form, which a learned potential found and DFT relaxed, and the way to it wasn't calculated.", "doubts": ["Some of these results are doubtful; see the notes after them."], "values": [{"quantity": "barrier, from the bound molecule to the highest saddle", "eV": {"r²SCAN+rVV10": 1.02, "optB88-vdW": 0.67, "rev-vdW-DF2": 0.8, "RPBE": 0.14}, "agreement": "The slab's 3 methods with dispersion span 0.35 eV, or 34% of r²SCAN+rVV10's value."}, {"quantity": "energy of the highest saddle, from the reactants apart", "eV": {"r²SCAN+rVV10": 0.33, "optB88-vdW": 0.03, "rev-vdW-DF2": 0.23, "RPBE": -0.15}, "agreement": "The slab's 3 methods with dispersion agree on the sign, and span 0.30 eV, or 91% of r²SCAN+rVV10's value. RPBE, without dispersion, has the opposite sign to r²SCAN+rVV10."}, {"quantity": "reaction energy with all the products on the surface, from the reactants apart", "eV": {"r²SCAN+rVV10": -0.86, "optB88-vdW": -1.25, "rev-vdW-DF2": -0.94, "RPBE": -1.85}, "agreement": "The slab's 3 methods with dispersion agree on the sign, and span 0.39 eV, or 45% of r²SCAN+rVV10's value. RPBE, without dispersion, has the same sign as r²SCAN+rVV10."}, {"quantity": "reaction energy with the by-product in the gas, from the reactants apart", "eV": {"r²SCAN+rVV10": 0.1, "optB88-vdW": -0.06, "rev-vdW-DF2": -0.11, "RPBE": -2.82}, "agreement": "The slab's 3 methods with dispersion disagree on the sign, and span 0.21 eV, about a value near zero. RPBE, without dispersion, has the opposite sign to r²SCAN+rVV10."}, {"quantity": "the same, with the product in its settled form", "eV": {"r²SCAN+rVV10": -0.28, "optB88-vdW": -0.38, "rev-vdW-DF2": -0.46, "RPBE": -3.0}, "agreement": "The slab's 3 methods with dispersion agree on the sign, and span 0.18 eV, or 64% of r²SCAN+rVV10's value. RPBE, without dispersion, has the same sign as r²SCAN+rVV10."}, {"quantity": "desorption energy of the by-product, which includes the surface's relaxation afterwards, with no barrier searched for", "eV": {"r²SCAN+rVV10": 0.96, "optB88-vdW": 1.18, "rev-vdW-DF2": 0.84, "RPBE": -0.97}, "agreement": "The slab's 3 methods with dispersion agree on the sign, and span 0.34 eV, or 35% of r²SCAN+rVV10's value. RPBE, without dispersion, has the opposite sign to r²SCAN+rVV10."}], "states": [{"state": "the path's start", "is": "a minimum", "energy_eV": -0.19, "lengths_Å": {"H167–C98": 3.45, "O166–H167": 0.97, "O166–W66": 2.25, "C98–W66": 4.84, "C98–W67": 4.51, "C98–W83": 2.29, "N102–W78": 3.82}, "other_bonds_since_the_reactants": "W79–C98, W79–H103 and W80–C98 formed, and W66–H103 and W67–H104 parted"}, {"state": "the saddle", "is": "a saddle", "energy_eV": 0.33, "lengths_Å": {"H167–C98": 1.52, "O166–H167": 1.13, "O166–W66": 2.12, "C98–W66": 3.82, "C98–W67": 3.76, "C98–W83": 2.31, "N102–W78": 4.06}, "angles_deg": {"O166–H167–C98": 179, "W66–C98–H167": 32, "W67–C98–H167": 62, "W83–C98–H167": 87}, "imaginary_wavenumber_per_cm": 621, "bonded_neighbours_Å": {"W66": "O166 2.12, 10 W at 2.72 to 3.21", "W67": "10 W at 2.61 to 3.19", "W78": "10 W at 2.64 to 3.18", "W83": "C98 2.31, 10 W at 2.74 to 3.20", "C98": "H104 1.09, H103 1.12, Si99 1.86, W83 2.31", "N102": "H111 1.02, Si99 1.72, Si85 1.73", "O166": "H168 0.97, H167 1.13, W66 2.12", "H167": "O166 1.13"}, "bader_charges_e": {"W66": 0.29, "W67": -0.05, "W78": -0.07, "W83": 0.25, "C98": -1.26, "N102": -2.01, "O166": -1.23, "H167": 0.54}, "work_function_eV": 3.23, "dipole_e_Å": 1.48, "other_bonds_since_the_reactants": "W66–H103, W67–H104 and W83–Si99 parted"}, {"state": "the path's end", "is": "a minimum", "energy_eV": -0.86, "lengths_Å": {"H167–C98": 1.1, "O166–H167": 2.77, "O166–W66": 1.94, "C98–W66": 4.7, "C98–W67": 4.7, "C98–W83": 3.44, "N102–W78": 4.73}, "bonded_neighbours_Å": {"W66": "O166 1.94, 10 W at 2.74 to 3.26", "W67": "10 W at 2.62 to 3.21", "W78": "10 W at 2.65 to 3.20", "W83": "10 W at 2.64 to 3.18", "C98": "H104 1.09, H103 1.09, H167 1.10, Si99 1.88", "N102": "H111 1.02, Si85 1.73, Si99 1.73", "O166": "H168 0.96, W66 1.94", "H167": "C98 1.10"}, "bader_charges_e": {"W66": 0.46, "W67": -0.04, "W78": -0.06, "W83": -0.03, "C98": -0.74, "N102": -1.99, "O166": -1.18, "H167": -0.01}, "work_function_eV": 3.39, "dipole_e_Å": 1.36, "other_bonds_since_the_reactants": "W66–H103, W67–H104 and W83–Si99 parted"}, {"state": "the surface after the step", "is": "a minimum", "lengths_Å": {"O166–W66": 1.92}, "bonded_neighbours_Å": {"W66": "O166 1.92, 10 W at 2.74 to 3.27", "W67": "10 W at 2.61 to 3.22", "W78": "10 W at 2.66 to 3.20", "W83": "10 W at 2.63 to 3.19", "O166": "H168 0.96, W66 1.92"}, "bader_charges_e": {"W66": 0.47, "W67": -0.03, "W78": -0.06, "W83": -0.08, "O166": -1.16}, "work_function_eV": 3.28, "dipole_e_Å": 1.44}, {"state": "the leaving gas", "is": "a molecule of Si₂C₆H₁₉N", "lengths_Å": {"H167–C98": 1.09}, "bonded_neighbours_Å": {"C98": "H103 1.09, H104 1.09, H167 1.09, Si99 1.87", "N102": "H111 1.01, Si99 1.73, Si85 1.73", "H167": "C98 1.09"}, "bader_charges_e": {"C98": -0.73, "N102": -1.99, "H167": 0.0}, "homo_lumo_gap_eV": {"r²SCAN+rVV10": 5.46}}, {"state": "the settled product", "bonded_neighbours_Å": {"W66": "O166 2.15, 10 W at 2.69 to 3.21", "W67": "O166 2.17, 10 W at 2.69 to 3.22", "W78": "10 W at 2.68 to 3.18", "W83": "10 W at 2.61 to 3.21", "O166": "H168 0.97, W66 2.15, W67 2.17"}, "bader_charges_e": {"W66": 0.23, "W67": 0.24, "W78": -0.1, "W83": -0.11, "O166": -1.23}, "work_function_eV": 3.26, "dipole_e_Å": 1.46}], "vibrations_at_its_top": {"method": "r²SCAN+rVV10, harmonic, with imaginary wavenumbers written as negative", "moving_atoms": "C6H20NOSi2", "zero_point_energy_less_the_reactants_eV": -0.04, "wavenumbers_per_cm": [3722, 3399, 3107, 3105, 3095, 3094, 3092, 3089, 3088, 3085, 3079, 3078, 3076, 3011, 3008, 3003, 3001, 2994, 2744, 1551, 1460, 1458, 1455, 1449, 1444, 1443, 1439, 1437, 1436, 1431, 1324, 1266, 1259, 1255, 1253, 1249, 1196, 1128, 964, 942, 921, 860, 855, 848, 831, 822, 801, 783, 766, 758, 745, 722, 707, 703, 690, 678, 665, 664, 626, 578, 481, 388, 366, 348, 345, 324, 261, 260, 245, 241, 225, 216, 211, 206, 200, 190, 179, 169, 162, 149, 137, 130, 95, 89, 74, 64, 48, 44, 37, -618]}, "positions_Å": {"the saddle": "W66 -0.59 8.21 12.73; W67 -0.79 10.95 12.57; W78 -3.11 7.09 12.60; W83 -3.28 9.83 12.78; Si85 -4.15 5.94 17.71; C86 -5.17 6.54 19.17; H87 -4.63 7.28 19.76; H88 -6.11 6.99 18.83; H89 -5.41 5.71 19.84; C90 -5.05 4.60 16.79; H91 -6.03 4.97 16.47; H92 -5.20 3.70 17.39; H93 -4.50 4.32 15.88; C94 -2.55 5.25 18.40; H95 -1.92 6.04 18.83; H96 -1.98 4.75 17.62; H97 -2.75 4.52 19.18; C98 -3.25 9.61 15.09; Si99 -3.46 8.87 16.78; C100 -4.79 9.87 17.66; C101 -1.91 9.00 17.83; N102 -3.91 7.22 16.58; H103 -4.31 9.48 14.77; H104 -3.14 10.68 15.29; H105 -5.09 9.44 18.61; H106 -4.45 10.90 17.84; H107 -5.69 9.94 17.03; H108 -2.13 8.79 18.88; H109 -1.48 10.01 17.78; H110 -1.15 8.29 17.50; H111 -4.09 6.96 15.61; O166 -0.96 8.32 14.81; H167 -1.93 8.88 14.93; H168 -0.25 8.65 15.38", "the surface after the step": "W66 -0.59 8.21 12.90; W67 -0.81 10.93 12.57; W78 -3.10 7.12 12.63; W83 -3.32 9.84 12.59; O166 -0.72 8.28 14.81; H168 -0.12 7.74 15.34"}, "notes_on_the_results": {"doubts": ["The path's start lies 0.50 eV above the adsorbed complex. No path up to it was converged, so a higher saddle may lie there."]}}], "rates": {"about": "Rates are by transition-state theory, from each named method's energies on r²SCAN+rVV10's structures, with a value for each temperature. The spread is the range of the methods' logarithms. rev-vdW-DF2 and optB88-vdW are close kin, so their agreement shows little. Gases are ideal, with their translation, rigid rotation, symmetry number and spin. Calculated vibrations are r²SCAN+rVV10's harmonic ones, of the whole molecule and of the surface's light atoms that it engages. A small imaginary one counts as real, and any under 50 cm⁻¹ is raised to that. Every site is taken to cover 0.2 nm², to match the calculated one, to ignore its neighbours and to trap each molecule that strikes it while it's empty. Desorption follows from that by detailed balance. “At once” marks a constant over kT/h, about 10¹³ s⁻¹, where this theory fails and no spread is given. A reaction's rate is how fast an unreacted site is converted for good, if that were its only reaction. A layer's group that leaves as a molecule counts as lost only once it's in the gas. The rate includes the wait for a molecule, so it can't exceed the collisions, and methods that all reach that limit may still differ on the barrier. Tunnelling, other conformers and a weakly bound molecule's free gliding are left out, so the spread isn't the whole error. These are single steps on an ideal face, and not rates of growth.", "celsius": [150, 250, 350, 450], "gas_pressure_Pa": 10, "log10_collisions_with_a_site_per_second": [4.8, 4.7, 4.7, 4.7], "the_whole_molecule": {"vibrations": "calculated", "entropy_of_adsorption_J_per_mol_K_at_250_C_and_1_bar": -159, "desorption": {"log10_prefactor_per_second_at_250_C": 16.8, "arrhenius_activation_energy_eV_at_250_C": {"r²SCAN+rVV10": 0.6, "rev-vdW-DF2": 0.49, "optB88-vdW": 0.56}, "log10_rate_constant_per_second": {"r²SCAN+rVV10": [9.6, 11.0, 11.9, 12.6], "rev-vdW-DF2": [11.0, 12.1, 12.9, "at once"], "optB88-vdW": [10.2, 11.5, 12.3, 12.9], "spread": [1.4, 1.1, 1.0, null]}}, "log10_share_of_sites_taken_if_it_did_not_react": {"r²SCAN+rVV10": [-4.8, -6.3, -7.2, -7.9], "rev-vdW-DF2": [-6.2, -7.4, -8.2, -8.7], "optB88-vdW": [-5.4, -6.7, -7.6, -8.2], "spread": [1.4, 1.1, 1.0, 0.8]}}, "reactions": [{"equation": "C₆H₁₈NSi₂* + H₂O → SiMe₃(NHSiMe₃) + OH*", "vibrations": "calculated", "over_its_transition_state_from_the_bound_molecule": {"log10_prefactor_per_second_at_250_C": 15.4, "arrhenius_activation_energy_eV_at_250_C": {"r²SCAN+rVV10": 0.96, "rev-vdW-DF2": 0.74, "optB88-vdW": 0.61}, "log10_rate_constant_per_second": {"r²SCAN+rVV10": [3.9, 6.1, 7.6, 8.7], "rev-vdW-DF2": [6.5, 8.2, 9.4, 10.2], "optB88-vdW": [8.1, 9.5, 10.4, 11.1], "spread": [4.2, 3.4, 2.8, 2.4]}}, "log10_reverse_rate_constant_per_second": {"r²SCAN+rVV10": [-0.3, 2.1, 3.7, 4.9], "rev-vdW-DF2": [0.0, 2.3, 3.9, 5.1], "optB88-vdW": [-1.3, 1.3, 3.1, 4.3], "spread": [1.3, 1.0, 0.8, 0.8]}, "desorption_of_its_by_product": {"log10_prefactor_per_second_at_250_C": 18.7, "arrhenius_activation_energy_eV_at_250_C": {"r²SCAN+rVV10": 0.86, "rev-vdW-DF2": 0.73, "optB88-vdW": 1.08}, "log10_rate_constant_per_second": {"r²SCAN+rVV10": [8.5, 10.5, 11.8, 12.7], "rev-vdW-DF2": [10.0, 11.7, 12.8, "at once"], "optB88-vdW": [5.9, 8.3, 10.0, 11.2], "spread": [4.1, 3.4, 2.8, null]}}, "log10_chance_that_a_colliding_molecule_reacts_before_it_leaves": {"r²SCAN+rVV10": [-5.7, -4.9, -4.3, -3.9], "rev-vdW-DF2": [-4.5, -3.9, -3.5, -3.2], "optB88-vdW": [-2.1, -2.0, -1.9, -1.8], "spread": [3.6, 2.9, 2.4, 2.1]}, "log10_rate_per_site_per_second": {"r²SCAN+rVV10": [-0.9, -0.2, 0.4, 0.8], "rev-vdW-DF2": [0.3, 0.8, 1.2, 1.5], "optB88-vdW": [2.7, 2.7, 2.8, 2.9], "spread": [3.6, 2.9, 2.4, 2.1]}}]}, "notes_on_the_results": {"doubts": ["The layer is crowded, in that its weakest molecule gains 0.3 eV less than a lone one in r²SCAN+rVV10. Any one molecule's loss can relieve that, so a fast loss may only thin the layer.", "Of the layer's molecules, 1 broke further as it was packed. Only the others were tried, and the best held of those where the better-held half has none.", "The face has rearranged under the bound molecule, in that 1 of its W–N bonds parted. The binding includes that, and no barrier to it was searched for."]}, "run_times": ["r²SCAN+rVV10 relaxation, with the learned potential PET-MAD choosing the steps, 7 runs (140 to 168 atoms): 141 to 1,876 s each on 16 vCPUs (AMD EPYC, Intel Xeon).", "r²SCAN+rVV10 single point, with a search for lower electronic states, 10 runs (140 to 168 atoms): 925 to 2,138 s each on 16 vCPUs (AMD EPYC, Intel Xeon).", "r²SCAN+rVV10 relaxation of a molecule in the DFT code, with the learned potential PET-MAD choosing the steps, 2 runs (3 to 28 atoms): 14 to 48 s each on 8 vCPUs (AMD EPYC).", "r²SCAN+rVV10 single point of a molecule in the DFT code, with a search for lower electronic states, 2 runs (3 to 28 atoms): 15 to 75 s each on 8 vCPUs (AMD EPYC, Intel Xeon).", "search for the step's paths with the learned potential PET-MAD and D3(BJ) (168 atoms): 4,879 s on 32 vCPUs (Intel Xeon).", "r²SCAN+rVV10 search for saddles and their ends in the DFT code, with the learned potential PET-MAD choosing the steps (168 atoms): 2,368 s on 16 vCPUs (AMD EPYC).", "anneals by molecular dynamics, and relaxations with a learned potential, and not DFT (140 atoms): 50 s on one shared H100.", "rev-vdW-DF2 single point, with a search for lower electronic states, 2 runs (140 to 165 atoms): 558 to 2,027 s each on 16 vCPUs (AMD EPYC, Intel Xeon).", "optB88-vdW single point, with a search for lower electronic states, 2 runs (140 to 165 atoms): 598 to 3,017 s each on 16 vCPUs (AMD EPYC, Intel Xeon).", "RPBE single point, with a search for lower electronic states, 2 runs (140 to 165 atoms): 575 to 2,035 s each on 16 vCPUs (AMD EPYC, Intel Xeon).", "rev-vdW-DF2 single point of a molecule in the DFT code, with a search for lower electronic states, 2 runs (3 to 28 atoms): 9 to 63 s each on 8 vCPUs (AMD EPYC, Intel Xeon).", "optB88-vdW single point of a molecule in the DFT code, with a search for lower electronic states, 2 runs (3 to 28 atoms): 16 to 67 s each on 8 vCPUs (AMD EPYC, Intel Xeon).", "RPBE single point of a molecule in the DFT code, with a search for lower electronic states, 2 runs (3 to 28 atoms): 6 to 37 s each on 8 vCPUs (AMD EPYC, Intel Xeon).", "rev-vdW-DF2 single points on 4 structures in the DFT code, with a search for lower electronic states (168 atoms): 2,006 s on 16 vCPUs (AMD EPYC).", "optB88-vdW single points on 4 structures in the DFT code, with a search for lower electronic states (168 atoms): 3,039 s on 16 vCPUs (AMD EPYC).", "RPBE single points on 4 structures in the DFT code, with a search for lower electronic states (168 atoms): 2,103 s on 16 vCPUs (AMD EPYC).", "r²SCAN+rVV10 force constants by finite differences in the DFT code, 13 runs (140 to 168 atoms): 801 to 11,776 s each on 16 vCPUs (AMD EPYC, Intel Xeon).", "r²SCAN+rVV10 force constants by finite differences in the DFT code, 2 runs (3 to 28 atoms): 57 to 1,737 s each on 8 vCPUs (AMD EPYC)."]}